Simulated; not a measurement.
{"material": "Ru on GaN(10-10)", "family": "contacts to nitride semiconductors", "design": {"semiconductor": "GaN", "face": "(10-10)", "contact": "Ru"}, "name": "Ru on GaN(10-10)", "semiconductor": "GaN", "semiconductor_face": "(10-10)", "contact": "Ru", "contact_structure": "hcp", "contact_space_group": "P6_3/mmc", "spin": "none, so any magnetic order is left out", "terminating_element": null, "segregated_element": null, "method": "Periodic cells of alternating semiconductor and contact, each with two interfaces and its own orientation of the contact, which takes the strain. The learned potential PET-MAD chose each cell's endings and arrangement. Our DFT code then relaxed all but the semiconductor's middle in r²SCAN (PAW, 480 eV). A barrier joins r²SCAN's Fermi level to the bulk's HSE06 band edges through the electrostatic potential in that middle, with spin–orbit coupling in the valence edge. It and the interface energy are means of the cell's two interfaces. The interface energy is against the bulk semiconductor and the strained contact, whose strain energy is the learned potential's, at the chemical potentials given, which are in the middle of any range that is left free, and against the pure element for any added atoms. That with no reservoir has each cell at the potentials that favour it least, of those that the two crystals allow. A relaxation has settled once its forces are under 0.12 eV/Å and the next step promises under 0.03 eV, or once they are under 0.35 eV/Å and two steps have gained under 0.03 eV.", "check_against_measurements": {"summary": "This method failed its comparison with measurements on such contacts. Against published electron barriers of 13 contacts on GaN and AlN, it was 1.16 eV off (root mean square), though studies of n-type and p-type layers differ by more than that among themselves. Within one study, the difference between two contacts was 1.00 eV off, which is worse than the 0.42 eV of predicting none. AlGaN₂, BN, most compounds and interface energies are unchecked. That comparison came before the search was made to favour stoichiometric faces, and a rerun of most of its cases was still worse than predicting none. The calculated gaps of GaN and AlN are 3.15 and 5.61 eV, against a measured 3.43 (Liu et al., MRS Proceedings) and 6.02 (Physical Review B 82, 075208, 2010). So these values are this method's, and aren't known to be a real contact's.", "properties": {}}, "notes": ["every interface is clean and at 0 K; the search lets the outer 3 to 4 Å of each crystal mix, which for a reactive metal can take up most or all of the contact, as that may be only 11 Å thick", "the search is short and can miss the lowest arrangement, and the barriers have no image lowering or band bending", "the k-mesh is shifted to leave out the zone's centre, so states at a band's very edge aren't sampled; a negative barrier means that the Fermi level lies in the band, and its size is rough", "VASP supplied the band edges' small steps from the k-mesh to the true extrema, and the spin–orbit shift", "in choosing the cells, any more or less N than a stoichiometric face has was priced at whichever end of the semiconductor's range of chemical potentials favours it least"], "electron_barrier_eV": 1.32, "hole_barrier_eV": 1.83, "hse06_band_gap_eV": 3.15, "interface_energy_J_per_m2": 2.95, "interface_energy_with_no_reservoir_J_per_m2": 2.95, "values_are": "means over the cells", "cells_without_a_result": 0, "barrier_standard_error_eV": 0.16, "barrier_standard_error_is": "from the 0.27 eV by which such a contact's cells usually scatter", "chemical_potentials_against_the_elements_eV": {"Ga": -0.65, "N": -0.65, "Ru": 0.0}, "cells": [{"contact_face": "(0001)", "contact_strains_percent": [2.1, -4.0], "area_angstrom2": 49.7, "formula": "Ga48N48Ru64", "electron_barrier_eV": 1.41, "hole_barrier_eV": 1.74, "interface_energy_J_per_m2": 2.77, "k_mesh": [6, 4, 1], "largest_force_eV_per_angstrom": 0.101, "relaxation_settled": true, "thickest_mixed_layer_angstrom": 0.0, "contact_atoms": 64, "contact_atoms_over_3.6_angstrom_from_the_semiconductors": 48, "structure_from_the_learned_potential": {"lattice_angstrom": [[0.0, 5.194, 0.0], [-9.565, 0.0, 0.0], [-3.208, -2.6, 39.586]], "species": ["Ru", "Ru", "Ru", "Ru", "Ru", "Ru", "Ru", "Ru", "Ru", "Ru", "Ru", "Ru", "Ru", "Ru", "Ru", "Ru", "N", "N", "N", "Ga", "Ga", "Ga", "Ga", "Ga", "Ga", "N", "N", "N", "N", "N", "N", "Ga", "Ga", "Ga", "Ga", "Ga", "N", "N", "N", "Ga", "Ga", "N", "Ga", "N", "Ga", "N", "Ga", "N", "Ga", "N", "Ga", "N", "Ga", "N", "Ga", "N", "Ga", "N", "Ga", "N", "Ga", "N", "Ga", "N", "Ga", "N", "Ga", "N", "Ga", "N", "Ga", "N", "Ga", "N", "Ga", "N", "Ga", "N", "Ga", "N", "Ga", "N", "Ga", "N", "Ga", "N", "Ga", "N", "Ga", "N", "N", "N", "Ga", "Ga", "Ga", "Ga", "Ga", "N", "N", "N", "N", "N", "N", "Ga", "Ga", "Ga", "Ga", "Ga", "Ga", "N", "N", "N", "Ru", "Ru", "Ru", "Ru", "Ru", "Ru", "Ru", "Ru", "Ru", "Ru", "Ru", "Ru", "Ru", "Ru", "Ru", "Ru", "Ru", "Ru", "Ru", "Ru", "Ru", "Ru", "Ru", "Ru", "Ru", "Ru", "Ru", "Ru", "Ru", "Ru", "Ru", "Ru", "Ru", "Ru", "Ru", "Ru", "Ru", "Ru", "Ru", "Ru", "Ru", "Ru", "Ru", "Ru", "Ru", "Ru", "Ru", "Ru"], "cartesian_positions_angstrom": [[-8.751, 3.096, -14.43], [-8.71, 0.506, -14.433], [-6.336, 1.837, -14.4], [-1.589, 1.816, -14.417], [-3.922, 3.081, -14.396], [-1.598, 4.405, -14.413], [-6.364, 4.384, -14.401], [-4.044, 0.498, -14.394], [-0.021, 4.432, -12.394], [-2.466, 0.536, -12.384], [-7.157, 0.519, -12.376], [-0.024, 1.767, -12.385], [-4.832, 4.313, -12.308], [-7.331, 3.108, -12.244], [-2.249, 3.106, -12.226], [-4.802, 1.84, -12.214], [-4.796, 3.196, -10.277], [-1.624, 3.238, -10.151], [-7.935, 3.238, -10.145], [-1.588, 5.199, -10.074], [-4.78, 0.107, -10.065], [-7.979, 5.193, -10.052], [-9.563, 2.595, -9.265], [-3.204, 2.607, -9.248], [-6.366, 2.606, -9.236], [-0.004, 0.644, -9.155], [-3.188, 0.651, -9.137], [-6.375, 0.651, -9.131], [-0.001, 3.23, -7.399], [-3.203, 3.233, -7.386], [-6.366, 3.234, -7.377], [-0.002, 5.185, -7.321], [-3.189, 5.185, -7.313], [-6.375, 5.185, -7.308], [-1.596, 2.596, -6.459], [-7.971, 2.595, -6.456], [-7.975, 0.638, -6.424], [-1.594, 0.639, -6.424], [-4.781, 0.639, -6.416], [-4.782, 2.593, -6.439], [-4.782, -0.002, -4.582], [-4.783, 3.237, -4.603], [-1.594, -0.001, -4.587], [-1.595, 3.236, -4.614], [-7.972, -0.002, -4.587], [-7.972, 3.236, -4.613], [-6.377, 2.599, -3.682], [-6.377, 0.642, -3.682], [-3.188, 2.599, -3.682], [-3.188, 0.642, -3.682], [0.0, 2.599, -3.682], [0.0, 0.642, -3.682], [-3.188, 0.002, -1.841], [-3.188, 3.239, -1.841], [0.0, 0.002, -1.841], [0.0, 3.239, -1.841], [-6.377, 0.002, -1.841], [-6.377, 3.239, -1.841], [-4.783, 2.599, -0.92], [-4.783, 0.642, -0.92], [-1.594, 2.599, -0.92], [-1.594, 0.642, -0.92], [-7.971, 2.599, -0.92], [-7.971, 0.642, -0.92], [-1.594, 0.002, 0.92], [-1.594, 3.239, 0.92], [-7.971, 0.002, 0.92], [-7.971, 3.239, 0.92], [-4.783, 0.002, 0.92], [-4.783, 3.239, 0.92], [-3.188, 2.599, 1.841], [-3.188, 0.642, 1.841], [0.0, 2.599, 1.841], [0.0, 0.642, 1.841], [-6.377, 2.599, 1.841], [-6.377, 0.642, 1.841], [0.0, 0.002, 3.682], [0.0, 3.239, 3.682], [-6.377, 0.002, 3.682], [-6.377, 3.239, 3.682], [-3.188, 0.002, 3.682], [-3.188, 3.239, 3.682], [-1.593, 2.598, 4.587], [-1.594, 0.64, 4.612], [-7.971, 2.598, 4.587], [-7.971, 0.64, 4.614], [-4.782, 2.596, 4.582], [-4.784, 0.642, 4.602], [-4.783, 5.196, 6.439], [-4.784, 3.242, 6.414], [-1.59, 3.242, 6.423], [-7.971, 3.242, 6.424], [-1.594, 5.199, 6.457], [-7.969, 5.199, 6.46], [-3.189, 2.596, 7.307], [-6.375, 2.596, 7.311], [-9.562, 2.597, 7.321], [-3.201, 0.645, 7.377], [-6.364, 0.644, 7.386], [0.0, 0.642, 7.4], [-3.19, 3.26, 9.129], [-6.376, 3.26, 9.134], [-9.561, 3.256, 9.154], [-3.199, 5.215, 9.236], [-6.361, 5.216, 9.247], [-0.003, 5.206, 9.266], [-1.584, 2.612, 10.052], [-4.783, 2.717, 10.064], [-7.975, 2.616, 10.071], [-1.631, 0.658, 10.141], [-7.941, 0.656, 10.149], [-4.772, 0.607, 10.28], [-4.764, 4.44, 12.211], [-7.32, 0.509, 12.223], [-2.235, 0.51, 12.239], [-4.738, 1.719, 12.306], [-2.415, 3.114, 12.375], [-9.547, 4.364, 12.385], [-7.103, 3.134, 12.386], [-9.546, 1.836, 12.393], [-5.528, 3.096, 14.394], [-3.21, 1.786, 14.4], [-5.652, 0.484, 14.394], [-7.974, 1.806, 14.413], [-3.236, 4.433, 14.402], [-7.986, 4.411, 14.418], [-0.864, 3.102, 14.433], [-0.821, 0.498, 14.429], [-9.564, 4.398, 16.584], [-9.564, 1.803, 16.581], [-7.162, 3.104, 16.576], [-4.783, 4.401, 16.567], [-7.176, 0.507, 16.573], [-4.784, 1.794, 16.565], [-2.412, 3.106, 16.576], [-2.389, 0.504, 16.573], [-7.996, 4.399, 18.72], [-7.996, 1.804, 18.72], [-5.603, 3.1, 18.715], [-3.218, 4.401, 18.721], [-5.608, 0.503, 18.719], [-3.218, 1.802, 18.717], [-0.828, 3.101, 18.718], [-0.822, 0.505, 18.72], [-9.563, 4.401, 20.864], [-9.564, 1.802, 20.868], [-7.177, 3.099, 20.871], [-4.786, 4.399, 20.865], [-7.173, 0.503, 20.867], [-4.785, 1.804, 20.865], [-2.388, 3.1, 20.867], [-2.393, 0.504, 20.865], [-7.999, 4.4, 23.018], [-7.997, 1.793, 23.019], [-5.619, 3.103, 23.009], [-3.217, 4.398, 23.001], [-5.604, 0.507, 23.012], [-3.218, 1.803, 23.004], [-0.805, 3.106, 23.008], [-0.827, 0.504, 23.012]]}, "structure_relaxed_in_r2scan": {"lattice_angstrom": [[0.0, 5.194, 0.0], [-9.565, 0.0, 0.0], [-3.223, -2.6, 39.56]], "species": ["Ru", "Ru", "Ru", "Ru", "Ru", "Ru", "Ru", "Ru", "Ru", "Ru", "Ru", "Ru", "Ru", "Ru", "Ru", "Ru", "N", "N", "N", "Ga", "Ga", "Ga", "Ga", "Ga", "Ga", "N", "N", "N", "N", "N", "N", "Ga", "Ga", "Ga", "Ga", "Ga", "N", "N", "N", "Ga", "Ga", "N", "Ga", "N", "Ga", "N", "Ga", "N", "Ga", "N", "Ga", "N", "Ga", "N", "Ga", "N", "Ga", "N", "Ga", "N", "Ga", "N", "Ga", "N", "Ga", "N", "Ga", "N", "Ga", "N", "Ga", "N", "Ga", "N", "Ga", "N", "Ga", "N", "Ga", "N", "Ga", "N", "Ga", "N", "Ga", "N", "Ga", "N", "Ga", "N", "N", "N", "Ga", "Ga", "Ga", "Ga", "Ga", "N", "N", "N", "N", "N", "N", "Ga", "Ga", "Ga", "Ga", "Ga", "Ga", "N", "N", "N", "Ru", "Ru", "Ru", "Ru", "Ru", "Ru", "Ru", "Ru", "Ru", "Ru", "Ru", "Ru", "Ru", "Ru", "Ru", "Ru", "Ru", "Ru", "Ru", "Ru", "Ru", "Ru", "Ru", "Ru", "Ru", "Ru", "Ru", "Ru", "Ru", "Ru", "Ru", "Ru", "Ru", "Ru", "Ru", "Ru", "Ru", "Ru", "Ru", "Ru", "Ru", "Ru", "Ru", "Ru", "Ru", "Ru", "Ru", "Ru"], "cartesian_positions_angstrom": [[-8.749, 3.104, -14.431], [-8.723, 0.513, -14.406], [-6.344, 1.823, -14.416], [-1.603, 1.812, -14.413], [-3.941, 3.086, -14.411], [-1.606, 4.405, -14.4], [-6.38, 4.404, -14.417], [-4.027, 0.511, -14.401], [-0.018, 4.424, -12.393], [-2.446, 0.534, -12.394], [-7.181, 0.523, -12.39], [-0.033, 1.794, -12.388], [-4.837, 4.338, -12.339], [-7.33, 3.111, -12.243], [-2.269, 3.105, -12.232], [-4.783, 1.858, -12.195], [-4.791, 3.185, -10.291], [-1.615, 3.25, -10.141], [-7.944, 3.244, -10.122], [-1.588, 5.209, -10.093], [-4.782, 0.119, -10.086], [-7.964, 5.196, -10.074], [-9.562, 2.596, -9.263], [-3.199, 2.611, -9.255], [-6.367, 2.607, -9.244], [0.002, 0.649, -9.154], [-3.19, 0.657, -9.131], [-6.367, 0.656, -9.118], [-0.001, 3.234, -7.389], [-3.2, 3.237, -7.38], [-6.364, 3.236, -7.37], [-0.0, 5.188, -7.335], [-3.189, 5.188, -7.32], [-6.373, 5.187, -7.312], [-1.595, 2.595, -6.463], [-7.971, 2.594, -6.46], [-7.974, 0.639, -6.419], [-1.592, 0.64, -6.421], [-4.78, 0.64, -6.408], [-4.781, 2.592, -6.443], [-4.782, -0.003, -4.586], [-4.782, 3.238, -4.597], [-1.594, -0.002, -4.593], [-1.595, 3.236, -4.609], [-7.972, -0.002, -4.592], [-7.971, 3.236, -4.608], [-6.377, 2.599, -3.682], [-6.377, 0.642, -3.682], [-3.188, 2.599, -3.682], [-3.188, 0.642, -3.682], [0.0, 2.599, -3.682], [0.0, 0.642, -3.682], [-3.188, 0.002, -1.841], [-3.188, 3.239, -1.841], [0.0, 0.002, -1.841], [0.0, 3.239, -1.841], [-6.377, 0.002, -1.841], [-6.377, 3.239, -1.841], [-4.783, 2.599, -0.92], [-4.783, 0.642, -0.92], [-1.594, 2.599, -0.92], [-1.594, 0.642, -0.92], [-7.971, 2.599, -0.92], [-7.971, 0.642, -0.92], [-1.594, 0.002, 0.92], [-1.594, 3.239, 0.92], [-7.971, 0.002, 0.92], [-7.971, 3.239, 0.92], [-4.783, 0.002, 0.92], [-4.783, 3.239, 0.92], [-3.188, 2.599, 1.841], [-3.188, 0.642, 1.841], [0.0, 2.599, 1.841], [0.0, 0.642, 1.841], [-6.377, 2.599, 1.841], [-6.377, 0.642, 1.841], [0.0, 0.002, 3.682], [0.0, 3.239, 3.682], [-6.377, 0.002, 3.682], [-6.377, 3.239, 3.682], [-3.188, 0.002, 3.682], [-3.188, 3.239, 3.682], [-1.593, 2.596, 4.593], [-1.594, 0.64, 4.608], [-7.972, 2.596, 4.594], [-7.971, 0.64, 4.61], [-4.783, 2.595, 4.586], [-4.783, 0.642, 4.598], [-4.784, 5.192, 6.444], [-4.786, 3.24, 6.409], [-1.591, 3.239, 6.42], [-7.974, 3.239, 6.422], [-1.595, 5.194, 6.462], [-7.97, 5.195, 6.464], [-3.193, 2.593, 7.314], [-6.376, 2.595, 7.322], [-9.565, 2.594, 7.338], [-3.201, 0.642, 7.372], [-6.366, 0.643, 7.381], [0.0, 0.64, 7.391], [-3.199, 3.256, 9.121], [-6.376, 3.258, 9.133], [-9.568, 3.25, 9.157], [-3.199, 5.208, 9.247], [-6.367, 5.212, 9.258], [-0.004, 5.197, 9.265], [-1.603, 2.604, 10.077], [-4.783, 2.719, 10.09], [-7.978, 2.616, 10.097], [-1.623, 0.651, 10.125], [-7.95, 0.657, 10.144], [-4.775, 0.592, 10.294], [-4.784, 4.454, 12.198], [-7.298, 0.508, 12.235], [-2.237, 0.514, 12.248], [-4.73, 1.742, 12.344], [-2.387, 3.119, 12.395], [-9.534, 4.389, 12.394], [-7.121, 3.131, 12.399], [-9.549, 1.824, 12.398], [-5.54, 3.106, 14.408], [-3.186, 1.805, 14.423], [-5.625, 0.488, 14.416], [-7.96, 1.807, 14.405], [-3.222, 4.419, 14.422], [-7.963, 4.407, 14.419], [-0.843, 3.108, 14.412], [-0.818, 0.505, 14.437], [-9.563, 4.405, 16.566], [-9.564, 1.803, 16.562], [-7.181, 3.105, 16.561], [-4.793, 4.404, 16.546], [-7.177, 0.508, 16.559], [-4.797, 1.797, 16.544], [-2.409, 3.111, 16.568], [-2.394, 0.507, 16.566], [-7.989, 4.407, 18.714], [-7.99, 1.804, 18.715], [-5.59, 3.101, 18.71], [-3.212, 4.403, 18.716], [-5.602, 0.505, 18.718], [-3.21, 1.807, 18.712], [-0.814, 3.102, 18.702], [-0.819, 0.506, 18.719], [-9.576, 4.402, 20.852], [-9.578, 1.806, 20.856], [-7.198, 3.101, 20.858], [-4.799, 4.407, 20.853], [-7.185, 0.505, 20.849], [-4.798, 1.803, 20.853], [-2.409, 3.102, 20.866], [-2.404, 0.506, 20.849], [-7.995, 4.402, 23.021], [-7.991, 1.796, 23.023], [-5.608, 3.104, 23.006], [-3.225, 4.404, 23.002], [-5.611, 0.506, 23.008], [-3.225, 1.802, 23.005], [-0.814, 3.109, 23.0], [-0.829, 0.505, 23.002]]}}, {"contact_face": "(10-10)", "contact_strains_percent": [-0.3, -4.0], "area_angstrom2": 66.2, "formula": "Ga64N64Ru72", "electron_barrier_eV": 1.46, "hole_barrier_eV": 1.7, "interface_energy_J_per_m2": 3.08, "k_mesh": [6, 2, 1], "largest_force_eV_per_angstrom": 0.107, "relaxation_settled": true, "thickest_mixed_layer_angstrom": 0.0, "contact_atoms": 72, "contact_atoms_over_3.6_angstrom_from_the_semiconductors": 48, "structure_from_the_learned_potential": {"lattice_angstrom": [[0.0, 5.194, 0.0], [-12.754, 0.0, 0.0], [4.279, 2.622, 36.857]], "species": ["Ru", "Ru", "Ru", "Ru", "Ru", "Ru", "Ru", "Ru", "Ru", "Ru", "Ru", "Ru", "Ru", "Ru", "Ru", "Ru", "Ru", "Ru", "Ru", "Ru", "Ru", "Ru", "Ru", "Ru", "Ga", "Ga", "N", "N", "N", "N", "Ga", "Ga", "Ga", "Ga", "Ga", "N", "N", "N", "N", "Ga", "N", "N", "Ga", "Ga", "N", "Ga", "Ga", "N", "N", "N", "Ga", "Ga", "N", "N", "Ga", "Ga", "Ga", "N", "Ga", "N", "Ga", "N", "Ga", "N", "Ga", "N", "Ga", "N", "Ga", "N", "Ga", "N", "Ga", "N", "Ga", "N", "Ga", "N", "Ga", "N", "Ga", "N", "Ga", "N", "Ga", "N", "Ga", "N", "Ga", "N", "Ga", "N", "Ga", "N", "Ga", "N", "Ga", "N", "Ga", "N", "Ga", "N", "Ga", "N", "Ga", "N", "Ga", "N", "Ga", "N", "Ga", "N", "Ga", "N", "Ga", "N", "Ga", "N", "Ga", "N", "Ga", "Ga", "N", "N", "Ga", "Ga", "N", "N", "N", "Ga", "Ga", "N", "Ga", "Ga", "N", "N", "Ga", "N", "N", "N", "N", "Ga", "Ga", "Ga", "Ga", "Ga", "N", "N", "N", "N", "Ga", "Ga", "Ru", "Ru", "Ru", "Ru", "Ru", "Ru", "Ru", "Ru", "Ru", "Ru", "Ru", "Ru", "Ru", "Ru", "Ru", "Ru", "Ru", "Ru", "Ru", "Ru", "Ru", "Ru", "Ru", "Ru", "Ru", "Ru", "Ru", "Ru", "Ru", "Ru", "Ru", "Ru", "Ru", "Ru", "Ru", "Ru", "Ru", "Ru", "Ru", "Ru", "Ru", "Ru", "Ru", "Ru", "Ru", "Ru", "Ru", "Ru"], "cartesian_positions_angstrom": [[-1.081, 3.379, -15.279], [-9.577, 3.392, -15.284], [-5.316, 3.38, -15.267], [-9.577, 0.792, -15.272], [-1.069, 0.786, -15.22], [-5.329, 0.786, -15.215], [-7.456, 2.116, -14.509], [-11.697, 2.115, -14.513], [-7.451, 4.673, -14.479], [-11.701, 4.673, -14.483], [-3.198, 2.093, -14.44], [-3.198, 4.663, -14.422], [-9.571, 2.058, -12.96], [-9.572, 4.669, -12.945], [-1.071, 2.107, -12.923], [-5.318, 2.106, -12.918], [-1.072, 4.639, -12.919], [-5.317, 4.64, -12.914], [-7.389, 0.786, -12.282], [-11.76, 0.785, -12.284], [-3.193, 0.747, -12.183], [-11.63, 3.355, -12.059], [-7.518, 3.357, -12.054], [-3.194, 3.314, -11.891], [-1.614, 5.207, -10.163], [-4.766, 5.208, -10.161], [-1.716, 3.272, -10.138], [-4.664, 3.272, -10.138], [-11.189, 3.258, -10.048], [-7.94, 3.258, -10.044], [-11.144, 5.206, -10.016], [-7.987, 5.206, -10.01], [-0.09, 2.596, -9.271], [-6.286, 2.595, -9.268], [-9.566, 2.593, -9.228], [-0.041, 0.652, -9.201], [-6.337, 0.652, -9.198], [-3.19, 0.666, -9.166], [-9.567, 0.65, -9.138], [-3.188, 2.595, -9.106], [-0.026, 3.23, -7.396], [-6.351, 3.23, -7.395], [-0.024, 5.186, -7.351], [-6.353, 5.185, -7.348], [-9.566, 3.229, -7.371], [-3.188, 5.186, -7.332], [-9.566, 5.18, -7.302], [-3.189, 3.242, -7.29], [-11.177, 0.635, -6.441], [-7.956, 0.635, -6.44], [-11.174, 2.596, -6.463], [-7.957, 2.596, -6.463], [-1.598, 0.642, -6.426], [-4.78, 0.642, -6.425], [-1.586, 2.595, -6.419], [-4.79, 2.595, -6.418], [-4.782, -0.001, -4.587], [-4.787, 3.239, -4.59], [-1.594, -0.001, -4.588], [-1.591, 3.239, -4.59], [-11.164, -0.001, -4.594], [-11.162, 3.234, -4.616], [-7.966, -0.001, -4.594], [-7.969, 3.234, -4.616], [-6.377, 2.599, -3.682], [-6.377, 0.642, -3.682], [-3.188, 2.599, -3.682], [-3.188, 0.642, -3.682], [0.0, 2.599, -3.682], [0.0, 0.642, -3.682], [-9.565, 2.599, -3.682], [-9.565, 0.642, -3.682], [-3.188, 0.002, -1.841], [-3.188, 3.239, -1.841], [0.0, 0.002, -1.841], [0.0, 3.239, -1.841], [-9.565, 0.002, -1.841], [-9.565, 3.239, -1.841], [-6.377, 0.002, -1.841], [-6.377, 3.239, -1.841], [-4.783, 2.599, -0.92], [-4.783, 0.642, -0.92], [-1.594, 2.599, -0.92], [-1.594, 0.642, -0.92], [-11.16, 2.599, -0.92], [-11.16, 0.642, -0.92], [-7.971, 2.599, -0.92], [-7.971, 0.642, -0.92], [-1.594, 0.002, 0.92], [-1.594, 3.239, 0.92], [-11.16, 0.002, 0.92], [-11.16, 3.239, 0.92], [-7.971, 0.002, 0.92], [-7.971, 3.239, 0.92], [-4.783, 0.002, 0.92], [-4.783, 3.239, 0.92], [-3.188, 2.599, 1.841], [-3.188, 0.642, 1.841], [0.0, 2.599, 1.841], [0.0, 0.642, 1.841], [-9.565, 2.599, 1.841], [-9.565, 0.642, 1.841], [-6.377, 2.599, 1.841], [-6.377, 0.642, 1.841], [0.0, 0.002, 3.682], [0.0, 3.239, 3.682], [-9.565, 0.002, 3.682], [-9.565, 3.239, 3.682], [-6.377, 0.002, 3.682], [-6.377, 3.239, 3.682], [-3.188, 0.002, 3.682], [-3.188, 3.239, 3.682], [-1.59, 2.598, 4.595], [-1.592, 0.64, 4.615], [-11.159, 2.598, 4.588], [-11.164, 0.645, 4.588], [-7.971, 2.598, 4.588], [-7.968, 0.645, 4.589], [-4.786, 2.598, 4.595], [-4.786, 0.64, 4.616], [-11.167, 5.199, 6.418], [-7.963, 5.199, 6.418], [-11.156, 3.246, 6.424], [-7.973, 3.246, 6.424], [-1.58, 5.2, 6.463], [-4.796, 5.2, 6.464], [-4.797, 3.239, 6.441], [-1.578, 3.239, 6.441], [-9.566, 0.654, 7.288], [-3.187, 2.592, 7.304], [-9.564, 2.599, 7.332], [-3.188, 0.641, 7.373], [-12.729, 2.598, 7.349], [-6.399, 2.598, 7.349], [-12.728, 0.642, 7.395], [-6.403, 0.642, 7.395], [-9.566, 5.206, 9.104], [-3.187, 3.26, 9.141], [-9.565, 3.276, 9.163], [-12.712, 3.264, 9.197], [-6.415, 3.263, 9.197], [-3.186, 5.204, 9.231], [-12.663, 5.207, 9.269], [-6.466, 5.206, 9.27], [-4.765, 2.622, 10.014], [-1.607, 2.624, 10.016], [-4.812, 0.675, 10.045], [-1.56, 0.676, 10.046], [-8.092, 0.691, 10.135], [-11.04, 0.691, 10.137], [-7.986, 2.626, 10.159], [-11.141, 2.626, 10.16], [-9.554, 0.739, 11.887], [-1.129, 0.783, 12.06], [-5.236, 0.784, 12.06], [-9.559, 3.367, 12.18], [-0.996, 3.406, 12.286], [-5.365, 3.408, 12.284], [-11.677, 2.067, 12.915], [-7.436, 2.068, 12.911], [-11.68, 4.728, 12.925], [-7.432, 4.726, 12.921], [-3.178, 2.099, 12.946], [-3.178, 4.68, 12.963], [-9.555, 2.092, 14.42], [-9.555, 4.715, 14.439], [-1.052, 2.102, 14.482], [-5.303, 2.102, 14.478], [-1.057, 4.736, 14.514], [-5.297, 4.738, 14.51], [-11.684, 3.407, 15.218], [-7.425, 3.408, 15.216], [-3.177, 3.413, 15.271], [-11.672, 0.807, 15.278], [-3.176, 0.82, 15.283], [-7.437, 0.807, 15.268], [-5.307, 0.809, 16.846], [-1.045, 0.807, 16.856], [-9.554, 0.803, 16.84], [-5.307, 3.405, 16.834], [-1.042, 3.403, 16.84], [-9.555, 3.398, 16.78], [-7.435, 4.694, 17.636], [-3.174, 4.7, 17.652], [-11.672, 4.692, 17.647], [-7.433, 2.108, 17.638], [-3.175, 2.109, 17.651], [-11.673, 2.107, 17.651], [-5.301, 4.7, 19.204], [-1.04, 4.694, 19.22], [-9.557, 4.692, 19.208], [-5.3, 2.109, 19.206], [-1.042, 2.108, 19.22], [-9.556, 2.107, 19.206], [-7.433, 3.402, 20.016], [-3.168, 3.404, 20.023], [-11.674, 3.396, 20.077], [-7.431, 0.806, 20.0], [-3.168, 0.808, 20.012], [-11.676, 0.801, 20.014]]}, "structure_relaxed_in_r2scan": {"lattice_angstrom": [[0.0, 5.194, 0.0], [-12.754, 0.0, 0.0], [4.269, 2.602, 36.893]], "species": ["Ru", "Ru", "Ru", "Ru", "Ru", "Ru", "Ru", "Ru", "Ru", "Ru", "Ru", "Ru", "Ru", "Ru", "Ru", "Ru", "Ru", "Ru", "Ru", "Ru", "Ru", "Ru", "Ru", "Ru", "Ga", "Ga", "N", "N", "N", "N", "Ga", "Ga", "Ga", "Ga", "Ga", "N", "N", "N", "N", "Ga", "N", "N", "Ga", "Ga", "N", "Ga", "Ga", "N", "N", "N", "Ga", "Ga", "N", "N", "Ga", "Ga", "Ga", "N", "Ga", "N", "Ga", "N", "Ga", "N", "Ga", "N", "Ga", "N", "Ga", "N", "Ga", "N", "Ga", "N", "Ga", "N", "Ga", "N", "Ga", "N", "Ga", "N", "Ga", "N", "Ga", "N", "Ga", "N", "Ga", "N", "Ga", "N", "Ga", "N", "Ga", "N", "Ga", "N", "Ga", "N", "Ga", "N", "Ga", "N", "Ga", "N", "Ga", "N", "Ga", "N", "Ga", "N", "Ga", "N", "Ga", "N", "Ga", "N", "Ga", "N", "Ga", "Ga", "N", "N", "Ga", "Ga", "N", "N", "N", "Ga", "Ga", "N", "Ga", "Ga", "N", "N", "Ga", "N", "N", "N", "N", "Ga", "Ga", "Ga", "Ga", "Ga", "N", "N", "N", "N", "Ga", "Ga", "Ru", "Ru", "Ru", "Ru", "Ru", "Ru", "Ru", "Ru", "Ru", "Ru", "Ru", "Ru", "Ru", "Ru", "Ru", "Ru", "Ru", "Ru", "Ru", "Ru", "Ru", "Ru", "Ru", "Ru", "Ru", "Ru", "Ru", "Ru", "Ru", "Ru", "Ru", "Ru", "Ru", "Ru", "Ru", "Ru", "Ru", "Ru", "Ru", "Ru", "Ru", "Ru", "Ru", "Ru", "Ru", "Ru", "Ru", "Ru"], "cartesian_positions_angstrom": [[-1.089, 3.411, -15.267], [-9.572, 3.412, -15.266], [-5.304, 3.413, -15.255], [-9.578, 0.816, -15.293], [-1.082, 0.814, -15.252], [-5.307, 0.815, -15.245], [-7.438, 2.124, -14.537], [-11.708, 2.124, -14.541], [-7.442, 4.719, -14.504], [-11.705, 4.716, -14.504], [-3.196, 2.113, -14.454], [-3.194, 4.702, -14.417], [-9.571, 2.091, -12.983], [-9.571, 4.705, -12.959], [-1.058, 2.142, -12.937], [-5.334, 2.143, -12.93], [-1.058, 4.686, -12.909], [-5.334, 4.684, -12.908], [-7.411, 0.819, -12.272], [-11.732, 0.817, -12.274], [-3.195, 0.788, -12.171], [-11.604, 3.39, -12.076], [-7.546, 3.394, -12.069], [-3.194, 3.348, -11.922], [-1.613, 5.181, -10.173], [-4.766, 5.182, -10.172], [-1.709, 3.255, -10.108], [-4.67, 3.256, -10.106], [-11.194, 3.244, -10.053], [-7.94, 3.245, -10.047], [-11.146, 5.189, -10.023], [-7.986, 5.19, -10.019], [-0.089, 2.585, -9.263], [-6.29, 2.585, -9.262], [-9.568, 2.578, -9.23], [-0.045, 0.644, -9.191], [-6.333, 0.645, -9.188], [-3.189, 0.653, -9.165], [-9.567, 0.639, -9.129], [-3.189, 2.583, -9.104], [-0.021, 3.226, -7.384], [-6.357, 3.227, -7.383], [-0.022, 5.18, -7.355], [-6.355, 5.18, -7.353], [-9.567, 3.224, -7.367], [-3.189, 5.177, -7.338], [-9.566, 5.174, -7.31], [-3.189, 3.236, -7.279], [-11.176, 0.632, -6.436], [-7.957, 0.632, -6.436], [-11.172, 2.59, -6.464], [-7.961, 2.59, -6.464], [-1.597, 0.638, -6.424], [-4.78, 0.638, -6.423], [-1.586, 2.59, -6.419], [-4.792, 2.59, -6.419], [-4.783, -0.003, -4.592], [-4.787, 3.239, -4.584], [-1.594, -0.003, -4.592], [-1.59, 3.239, -4.584], [-11.164, -0.003, -4.598], [-11.162, 3.234, -4.61], [-7.967, -0.003, -4.598], [-7.969, 3.234, -4.611], [-6.377, 2.599, -3.682], [-6.377, 0.642, -3.682], [-3.188, 2.599, -3.682], [-3.188, 0.642, -3.682], [0.0, 2.599, -3.682], [0.0, 0.642, -3.682], [-9.565, 2.599, -3.682], [-9.565, 0.642, -3.682], [-3.188, 0.002, -1.841], [-3.188, 3.239, -1.841], [0.0, 0.002, -1.841], [0.0, 3.239, -1.841], [-9.565, 0.002, -1.841], [-9.565, 3.239, -1.841], [-6.377, 0.002, -1.841], [-6.377, 3.239, -1.841], [-4.783, 2.599, -0.92], [-4.783, 0.642, -0.92], [-1.594, 2.599, -0.92], [-1.594, 0.642, -0.92], [-11.16, 2.599, -0.92], [-11.16, 0.642, -0.92], [-7.971, 2.599, -0.92], [-7.971, 0.642, -0.92], [-1.594, 0.002, 0.92], [-1.594, 3.239, 0.92], [-11.16, 0.002, 0.92], [-11.16, 3.239, 0.92], [-7.971, 0.002, 0.92], [-7.971, 3.239, 0.92], [-4.783, 0.002, 0.92], [-4.783, 3.239, 0.92], [-3.188, 2.599, 1.841], [-3.188, 0.642, 1.841], [0.0, 2.599, 1.841], [0.0, 0.642, 1.841], [-9.565, 2.599, 1.841], [-9.565, 0.642, 1.841], [-6.377, 2.599, 1.841], [-6.377, 0.642, 1.841], [0.0, 0.002, 3.682], [0.0, 3.239, 3.682], [-9.565, 0.002, 3.682], [-9.565, 3.239, 3.682], [-6.377, 0.002, 3.682], [-6.377, 3.239, 3.682], [-3.188, 0.002, 3.682], [-3.188, 3.239, 3.682], [-1.59, 2.595, 4.598], [-1.592, 0.638, 4.61], [-11.159, 2.596, 4.592], [-11.164, 0.643, 4.583], [-7.971, 2.596, 4.591], [-7.967, 0.643, 4.583], [-4.787, 2.595, 4.598], [-4.785, 0.638, 4.61], [-11.168, 5.191, 6.418], [-7.962, 5.191, 6.418], [-11.156, 3.239, 6.422], [-7.974, 3.239, 6.422], [-1.582, 5.191, 6.463], [-4.793, 5.191, 6.463], [-4.797, 3.232, 6.435], [-1.578, 3.232, 6.435], [-9.565, 0.644, 7.277], [-3.187, 2.582, 7.308], [-9.565, 2.585, 7.336], [-3.187, 0.632, 7.366], [-12.731, 2.588, 7.354], [-6.398, 2.588, 7.352], [-12.732, 0.635, 7.383], [-6.397, 0.635, 7.382], [-9.565, 5.186, 9.102], [-3.186, 3.244, 9.126], [-9.565, 3.257, 9.164], [-12.708, 3.248, 9.189], [-6.42, 3.249, 9.186], [-3.185, 5.182, 9.229], [-12.664, 5.188, 9.262], [-6.464, 5.189, 9.261], [-4.767, 2.601, 10.016], [-1.608, 2.599, 10.02], [-4.813, 0.656, 10.045], [-1.56, 0.655, 10.051], [-8.084, 0.666, 10.104], [-11.044, 0.665, 10.106], [-7.987, 2.593, 10.169], [-11.141, 2.591, 10.172], [-9.556, 0.761, 11.917], [-1.147, 0.805, 12.073], [-5.206, 0.808, 12.066], [-9.555, 3.395, 12.166], [-1.018, 3.425, 12.268], [-5.341, 3.427, 12.267], [-11.692, 2.101, 12.904], [-7.417, 2.099, 12.902], [-11.692, 4.75, 12.932], [-7.417, 4.75, 12.925], [-3.179, 2.119, 12.954], [-3.179, 4.699, 12.976], [-9.556, 2.116, 14.412], [-9.555, 4.721, 14.448], [-1.046, 2.13, 14.498], [-5.308, 2.133, 14.498], [-1.043, 4.732, 14.533], [-5.312, 4.732, 14.53], [-11.669, 3.422, 15.245], [-7.443, 3.422, 15.239], [-3.173, 3.424, 15.287], [-11.662, 0.824, 15.261], [-3.179, 0.825, 15.26], [-7.446, 0.826, 15.249], [-5.306, 0.824, 16.847], [-1.049, 0.822, 16.856], [-9.554, 0.815, 16.843], [-5.305, 3.42, 16.871], [-1.046, 3.417, 16.886], [-9.558, 3.411, 16.839], [-7.433, 4.716, 17.645], [-3.177, 4.721, 17.668], [-11.674, 4.717, 17.661], [-7.435, 2.118, 17.653], [-3.177, 2.12, 17.668], [-11.674, 2.114, 17.669], [-5.303, 4.72, 19.218], [-1.047, 4.716, 19.24], [-9.559, 4.716, 19.225], [-5.303, 2.119, 19.217], [-1.045, 2.117, 19.232], [-9.559, 2.114, 19.216], [-7.434, 3.416, 20.0], [-3.175, 3.419, 20.015], [-11.676, 3.41, 20.046], [-7.431, 0.821, 20.03], [-3.174, 0.823, 20.038], [-11.68, 0.815, 20.043]]}}, {"contact_face": "(10-11)", "contact_strains_percent": [-1.7, -4.0], "area_angstrom2": 49.7, "formula": "Ga48N48Ru56", "electron_barrier_eV": 1.1, "hole_barrier_eV": 2.05, "interface_energy_J_per_m2": 2.99, "k_mesh": [6, 4, 1], "largest_force_eV_per_angstrom": 0.022, "relaxation_settled": true, "thickest_mixed_layer_angstrom": 0.0, "contact_atoms": 56, "contact_atoms_over_3.6_angstrom_from_the_semiconductors": 40, "structure_from_the_learned_potential": {"lattice_angstrom": [[0.0, 5.194, 0.0], [-9.565, 0.0, 0.0], [-2.357, -2.584, 37.075]], "species": ["Ru", "Ru", "Ru", "Ru", "Ru", "Ru", "Ru", "Ru", "Ru", "Ru", "Ru", "Ru", "Ru", "Ru", "Ru", "Ru", "N", "N", "N", "Ga", "Ga", "Ga", "Ga", "Ga", "Ga", "N", "N", "N", "N", "N", "N", "Ga", "Ga", "Ga", "Ga", "N", "N", "Ga", "N", "Ga", "Ga", "N", "Ga", "N", "Ga", "N", "Ga", "N", "Ga", "N", "Ga", "N", "Ga", "N", "Ga", "N", "Ga", "N", "Ga", "N", "Ga", "N", "Ga", "N", "Ga", "N", "Ga", "N", "Ga", "N", "Ga", "N", "Ga", "N", "Ga", "N", "Ga", "N", "Ga", "N", "Ga", "N", "Ga", "N", "Ga", "N", "Ga", "N", "Ga", "N", "Ga", "N", "N", "Ga", "Ga", "Ga", "N", "Ga", "N", "N", "N", "N", "N", "Ga", "Ga", "Ga", "Ga", "Ga", "N", "Ga", "N", "N", "Ru", "Ru", "Ru", "Ru", "Ru", "Ru", "Ru", "Ru", "Ru", "Ru", "Ru", "Ru", "Ru", "Ru", "Ru", "Ru", "Ru", "Ru", "Ru", "Ru", "Ru", "Ru", "Ru", "Ru", "Ru", "Ru", "Ru", "Ru", "Ru", "Ru", "Ru", "Ru", "Ru", "Ru", "Ru", "Ru", "Ru", "Ru", "Ru", "Ru"], "cartesian_positions_angstrom": [[-2.909, 4.35, -14.504], [-2.897, 1.796, -14.49], [-7.704, 0.477, -14.49], [-7.684, 3.064, -14.481], [-0.67, 3.059, -14.199], [-5.457, 1.791, -14.195], [-5.475, 4.367, -14.177], [-0.712, 0.47, -14.127], [-3.938, 0.481, -12.518], [-8.732, 4.371, -12.459], [-8.728, 1.779, -12.422], [-4.053, 3.06, -12.383], [-6.501, 0.517, -12.207], [-1.761, 4.295, -12.177], [-1.738, 1.796, -12.066], [-6.55, 3.098, -11.885], [-1.619, 3.16, -10.282], [-4.838, 3.236, -10.27], [-7.921, 3.263, -10.177], [-4.795, 5.214, -10.153], [-7.966, 0.054, -10.073], [-1.597, 0.17, -10.025], [-9.552, 2.622, -9.293], [-3.232, 2.597, -9.282], [-6.365, 2.568, -9.165], [-6.362, 0.636, -9.13], [-3.231, 0.644, -9.129], [-9.546, 0.662, -9.127], [-9.564, 3.237, -7.422], [-3.199, 3.231, -7.419], [-6.367, 3.23, -7.356], [-3.202, 5.184, -7.316], [-9.561, 5.19, -7.31], [-6.371, 5.18, -7.304], [-1.596, 2.596, -6.474], [-1.599, 0.638, -6.43], [-7.969, 0.638, -6.419], [-7.982, 2.593, -6.447], [-4.784, 0.636, -6.409], [-4.768, 2.588, -6.435], [-4.782, -0.003, -4.576], [-4.78, 3.236, -4.606], [-1.595, -0.001, -4.59], [-1.595, 3.234, -4.626], [-7.971, -0.002, -4.581], [-7.974, 3.237, -4.612], [-6.377, 2.599, -3.682], [-6.377, 0.642, -3.682], [-3.188, 2.599, -3.682], [-3.188, 0.642, -3.682], [0.0, 2.599, -3.682], [0.0, 0.642, -3.682], [-3.188, 0.002, -1.841], [-3.188, 3.239, -1.841], [0.0, 0.002, -1.841], [0.0, 3.239, -1.841], [-6.377, 0.002, -1.841], [-6.377, 3.239, -1.841], [-4.783, 2.599, -0.92], [-4.783, 0.642, -0.92], [-1.594, 2.599, -0.92], [-1.594, 0.642, -0.92], [-7.971, 2.599, -0.92], [-7.971, 0.642, -0.92], [-1.594, 0.002, 0.92], [-1.594, 3.239, 0.92], [-7.971, 0.002, 0.92], [-7.971, 3.239, 0.92], [-4.783, 0.002, 0.92], [-4.783, 3.239, 0.92], [-3.188, 2.599, 1.841], [-3.188, 0.642, 1.841], [0.0, 2.599, 1.841], [0.0, 0.642, 1.841], [-6.377, 2.599, 1.841], [-6.377, 0.642, 1.841], [0.0, 0.002, 3.682], [0.0, 3.239, 3.682], [-6.377, 0.002, 3.682], [-6.377, 3.239, 3.682], [-3.188, 0.002, 3.682], [-3.188, 3.239, 3.682], [-1.594, 2.596, 4.576], [-1.598, 0.642, 4.603], [-7.97, 2.598, 4.582], [-7.968, 0.642, 4.611], [-4.781, 2.598, 4.591], [-4.783, 0.64, 4.625], [-1.611, 5.191, 6.432], [-1.593, 3.24, 6.408], [-7.959, 5.197, 6.448], [-7.972, 3.242, 6.42], [-4.777, 3.242, 6.431], [-4.78, 5.199, 6.474], [-0.005, 2.591, 7.302], [-6.378, 2.603, 7.313], [-0.014, 0.642, 7.346], [-3.173, 2.596, 7.318], [-3.179, 0.642, 7.42], [-6.377, 0.649, 7.423], [-6.391, 3.275, 9.131], [-3.144, 3.253, 9.131], [-0.017, 3.246, 9.126], [-0.015, 5.177, 9.155], [-3.14, 5.206, 9.284], [-6.389, 5.234, 9.298], [-4.776, 2.777, 10.029], [-7.975, 2.665, 10.07], [-8.032, 0.686, 10.144], [-1.574, 2.629, 10.154], [-1.537, 0.65, 10.271], [-4.752, 0.578, 10.289], [-9.338, 0.509, 11.872], [-4.608, 4.404, 12.069], [-4.582, 1.71, 12.186], [-9.403, 3.124, 12.217], [-2.286, 0.473, 12.38], [-7.173, 4.386, 12.439], [-7.172, 1.786, 12.472], [-2.404, 3.088, 12.527], [-5.631, 3.078, 14.143], [-0.872, 1.781, 14.185], [-0.892, 4.399, 14.205], [-5.674, 0.474, 14.21], [-8.229, 0.478, 14.482], [-3.448, 4.405, 14.497], [-8.212, 3.085, 14.5], [-3.436, 1.764, 14.512], [-1.969, 3.087, 16.254], [-1.979, 0.486, 16.305], [-6.765, 4.38, 16.289], [-6.759, 1.775, 16.272], [-4.535, 3.079, 16.605], [-4.539, 0.482, 16.63], [-9.319, 4.384, 16.622], [-9.317, 1.786, 16.612], [-3.071, 4.377, 18.373], [-3.072, 1.787, 18.379], [-7.852, 0.487, 18.367], [-7.855, 3.082, 18.382], [-5.632, 4.378, 18.71], [-5.63, 1.787, 18.703], [-0.852, 0.487, 18.718], [-0.847, 3.082, 18.7], [-4.163, 0.483, 20.454], [-4.168, 3.08, 20.478], [-8.95, 1.787, 20.472], [-8.949, 4.384, 20.461], [-6.724, 0.487, 20.777], [-6.733, 3.089, 20.828], [-1.944, 1.777, 20.81], [-1.938, 4.381, 20.793]]}, "structure_relaxed_in_r2scan": {"lattice_angstrom": [[0.0, 5.194, 0.0], [-9.565, 0.0, 0.0], [-2.402, -2.595, 37.1]], "species": ["Ru", "Ru", "Ru", "Ru", "Ru", "Ru", "Ru", "Ru", "Ru", "Ru", "Ru", "Ru", "Ru", "Ru", "Ru", "Ru", "N", "N", "N", "Ga", "Ga", "Ga", "Ga", "Ga", "Ga", "N", "N", "N", "N", "N", "N", "Ga", "Ga", "Ga", "Ga", "N", "N", "Ga", "N", "Ga", "Ga", "N", "Ga", "N", "Ga", "N", "Ga", "N", "Ga", "N", "Ga", "N", "Ga", "N", "Ga", "N", "Ga", "N", "Ga", "N", "Ga", "N", "Ga", "N", "Ga", "N", "Ga", "N", "Ga", "N", "Ga", "N", "Ga", "N", "Ga", "N", "Ga", "N", "Ga", "N", "Ga", "N", "Ga", "N", "Ga", "N", "Ga", "N", "Ga", "N", "Ga", "N", "N", "Ga", "Ga", "Ga", "N", "Ga", "N", "N", "N", "N", "N", "Ga", "Ga", "Ga", "Ga", "Ga", "N", "Ga", "N", "N", "Ru", "Ru", "Ru", "Ru", "Ru", "Ru", "Ru", "Ru", "Ru", "Ru", "Ru", "Ru", "Ru", "Ru", "Ru", "Ru", "Ru", "Ru", "Ru", "Ru", "Ru", "Ru", "Ru", "Ru", "Ru", "Ru", "Ru", "Ru", "Ru", "Ru", "Ru", "Ru", "Ru", "Ru", "Ru", "Ru", "Ru", "Ru", "Ru", "Ru"], "cartesian_positions_angstrom": [[-2.916, 4.365, -14.529], [-2.909, 1.8, -14.527], [-7.68, 0.494, -14.514], [-7.682, 3.082, -14.534], [-0.685, 3.073, -14.203], [-5.45, 1.806, -14.198], [-5.464, 4.381, -14.18], [-0.718, 0.487, -14.162], [-3.955, 0.492, -12.526], [-8.749, 4.381, -12.517], [-8.744, 1.79, -12.472], [-4.111, 3.074, -12.384], [-6.554, 0.525, -12.24], [-1.774, 4.307, -12.204], [-1.753, 1.817, -12.074], [-6.628, 3.104, -11.865], [-1.628, 3.17, -10.294], [-4.833, 3.249, -10.264], [-7.916, 3.282, -10.098], [-4.794, 5.226, -10.178], [-7.975, 0.059, -10.106], [-1.606, 0.18, -10.043], [-9.557, 2.635, -9.297], [-3.238, 2.609, -9.286], [-6.356, 2.577, -9.165], [-6.363, 0.648, -9.14], [-3.231, 0.659, -9.12], [-9.553, 0.677, -9.132], [-9.569, 3.245, -7.409], [-3.199, 3.24, -7.407], [-6.361, 3.237, -7.343], [-3.204, 5.193, -7.321], [-9.562, 5.198, -7.323], [-6.37, 5.187, -7.324], [-1.598, 2.6, -6.474], [-1.597, 0.645, -6.425], [-7.968, 0.644, -6.421], [-7.982, 2.598, -6.455], [-4.787, 0.642, -6.406], [-4.768, 2.592, -6.435], [-4.783, -0.002, -4.583], [-4.779, 3.239, -4.597], [-1.595, 0.001, -4.595], [-1.595, 3.237, -4.618], [-7.971, 0.001, -4.591], [-7.973, 3.239, -4.608], [-6.377, 2.599, -3.682], [-6.377, 0.642, -3.682], [-3.188, 2.599, -3.682], [-3.188, 0.642, -3.682], [0.0, 2.599, -3.682], [0.0, 0.642, -3.682], [-3.188, 0.002, -1.841], [-3.188, 3.239, -1.841], [0.0, 0.002, -1.841], [0.0, 3.239, -1.841], [-6.377, 0.002, -1.841], [-6.377, 3.239, -1.841], [-4.783, 2.599, -0.92], [-4.783, 0.642, -0.92], [-1.594, 2.599, -0.92], [-1.594, 0.642, -0.92], [-7.971, 2.599, -0.92], [-7.971, 0.642, -0.92], [-1.594, 0.002, 0.92], [-1.594, 3.239, 0.92], [-7.971, 0.002, 0.92], [-7.971, 3.239, 0.92], [-4.783, 0.002, 0.92], [-4.783, 3.239, 0.92], [-3.188, 2.599, 1.841], [-3.188, 0.642, 1.841], [0.0, 2.599, 1.841], [0.0, 0.642, 1.841], [-6.377, 2.599, 1.841], [-6.377, 0.642, 1.841], [0.0, 0.002, 3.682], [0.0, 3.239, 3.682], [-6.377, 0.002, 3.682], [-6.377, 3.239, 3.682], [-3.188, 0.002, 3.682], [-3.188, 3.239, 3.682], [-1.594, 2.595, 4.582], [-1.598, 0.641, 4.597], [-7.971, 2.597, 4.591], [-7.969, 0.641, 4.609], [-4.782, 2.597, 4.594], [-4.781, 0.639, 4.618], [-1.607, 5.188, 6.434], [-1.588, 3.238, 6.405], [-7.959, 5.194, 6.456], [-7.973, 3.24, 6.422], [-4.778, 3.241, 6.425], [-4.778, 5.196, 6.474], [-0.005, 2.588, 7.324], [-6.378, 2.601, 7.324], [-0.015, 0.639, 7.343], [-3.171, 2.596, 7.321], [-3.176, 0.642, 7.406], [-6.37, 0.648, 7.41], [-6.385, 3.272, 9.134], [-3.143, 3.255, 9.12], [-0.012, 3.243, 9.141], [-0.019, 5.172, 9.166], [-3.135, 5.205, 9.285], [-6.38, 5.231, 9.298], [-4.768, 2.776, 10.045], [-7.964, 2.652, 10.104], [-8.023, 0.683, 10.092], [-1.581, 2.628, 10.179], [-1.542, 0.651, 10.263], [-4.742, 0.572, 10.296], [-9.287, 0.509, 11.866], [-4.602, 4.415, 12.073], [-4.579, 1.712, 12.205], [-9.364, 3.124, 12.243], [-2.241, 0.479, 12.382], [-7.172, 4.39, 12.477], [-7.167, 1.788, 12.521], [-2.397, 3.091, 12.53], [-5.632, 3.087, 14.166], [-0.888, 1.786, 14.181], [-0.902, 4.407, 14.2], [-5.666, 0.478, 14.206], [-8.234, 0.488, 14.534], [-3.443, 4.4, 14.53], [-8.237, 3.094, 14.516], [-3.436, 1.77, 14.531], [-1.976, 3.09, 16.265], [-1.976, 0.495, 16.317], [-6.774, 4.382, 16.296], [-6.765, 1.787, 16.278], [-4.552, 3.088, 16.618], [-4.546, 0.488, 16.634], [-9.332, 4.388, 16.639], [-9.325, 1.79, 16.623], [-3.091, 4.383, 18.37], [-3.094, 1.792, 18.376], [-7.875, 0.492, 18.362], [-7.877, 3.086, 18.38], [-5.661, 4.383, 18.732], [-5.659, 1.792, 18.726], [-0.877, 0.492, 18.74], [-0.874, 3.086, 18.722], [-4.206, 0.488, 20.468], [-4.2, 3.087, 20.485], [-8.993, 1.79, 20.478], [-8.986, 4.387, 20.463], [-6.777, 0.494, 20.786], [-6.777, 3.09, 20.837], [-1.988, 1.787, 20.824], [-1.979, 4.382, 20.806]]}}], "run_times": ["structure search with the learned potential PET-MAD, 4 runs (152 to 200 atoms): 535 to 839 s each on 16 vCPUs (AMD EPYC, Intel Xeon).", "r²SCAN relaxation in our DFT code, 3 runs (152 to 200 atoms): 205 to 361 s each on 16 vCPUs (AMD EPYC).", "r²SCAN single point in our DFT code (160 atoms): 954 s on 16 vCPUs (AMD EPYC).", "r²SCAN single point in our DFT code, 2 runs (152 to 200 atoms): 327 to 425 s each on 16 vCPUs (AMD EPYC)."]}